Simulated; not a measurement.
{"material": "amorphous ZrO₂ on Si₃Ge", "family": "amorphous insulators on silicon, germanium and other cubic channels", "design": {"channel": "Si3Ge", "host": "Zr", "guest": null, "share": 0.2, "nitrogen": 0}, "what": "one periodic stack of amorphous ZrO₂ and Si₃Ge(001), with two interfaces", "formula": "Zr38Ge24O92Si64", "method": "A stack is periodic, with two abrupt interfaces on Si₃Ge(001), and has no native oxide, interlayer, hydrogen or fixed charge. The insulator has just enough extra anions to take the electrons of the faces' cut bonds. The channel is an unstrained, ordered cell of eight atoms, and not a random alloy. The insulator was melted and quenched between the faces by the learned potential PET-MAD, with every mass set to 25 u, under restraints that keep the channel whole, its back bonds free of anions, the anions apart and the film unpolarised. Then r²SCAN relaxed it for up to about eight steps at one k-point, with the channel's inner planes held, and lined up the two sides by the potentials at their atoms. The insulator's edges are medians over 6 cells of the glass alone, which PET-MAD quenched and r²SCAN relaxed. They are from PBE0 with 1/ε∞ of exact exchange, in one snapshot of PET-MAD's zero-point and 300 K vibrations. The channel's edges are HSE06's at r²SCAN's lattice, with the valence edge raised as spin–orbit coupling raises r²SCAN's. The code is our DFT code, but for the channel's lattice and spin–orbit shift and the glass's ε∞, which are VASP's.", "check_against_measurements": {"summary": "This method failed its check, against internal photoemission from one group on 12 channels and photoemission from seven groups on silicon. Between channels, a change in the insulator's conduction edge over the channel's valence edge was 0.68 eV off (root mean square), where 0.5 was allowed and predicting no change gives 0.70. A change of insulator was 0.69 eV off for electrons, against 0.64, and 0.87 for holes, against 0.92. Without silica, both were about twice as far off as predicting no change. Against internal photoemission, the conduction edges of insulators other than silica lay 0.5 eV too low on silicon, on average, and 0.5 eV too high on germanium. Barriers for holes were 0.7 eV too high on average, and Al₂O₃'s and HfO₂'s on silicon 0.9 to 2.3 eV too high. Nine of the alloy channels weren't compared, SiGe among them. The channel's gap, which the barrier for electrons subtracts, is unchecked, as are the density, the permittivity and the bonds.", "properties": {}}, "caveats": ["The potential feels no long-range field, and it sets where the ions near the interface end up, and so the interface's dipole. Melting eight pairs again in r²SCAN moved their mean barriers by up to 0.7 eV, and the standard errors leave that out.", "A stack has a gap if r²SCAN gives it over 0.3 eV at its one k-point. The others are averaged in, and the mean is unsound if they are the majority.", "By our own rule, a cell is partly crystallised if its cations' strongest Bragg peak is over half a perfect crystal's. Glassy ones have 0.15 to 0.4 of it, and some lie between.", "The hybrid's gaps of these glasses can miss those of real films by about 2 eV either way. Silica's is 9.9 eV against a measured 8.9 (Afanas'ev and Stesmans, 2000)."], "against_photoemission": "This very pair wasn't compared. In the check's ZrO₂ on Si, the insulator's conduction edge over the channel's valence edge is 0.57 eV below the median of 3 series of measurements (whose values span 1.0 eV), and the barrier for holes is 0.30 eV above the median of 3 series of measurements (whose values span 0.6 eV). This design may miss by another amount.", "this_stack": {"electron_barrier_ev": null, "hole_barrier_ev": null, "r2scan_gap_at_one_k_point_ev": 0.871}, "mean_of_all_stacks": {"electron_barrier_ev": null, "hole_barrier_ev": null, "percent_with_a_gap": 100.0}, "partly_crystallised": false, "strongest_bragg_peak_of_the_cations": 0.197, "mean_atom_of_the_channel_faces": {"bonds_to_insulator_anions": 2.062, "bonds_to_insulator_cations": 0.0, "bonds_along_the_face": 0.0, "share_with_under_four_bonds": 0.0}, "largest_force_left_ev_angstrom": 0.08, "quench_ps": 13.8, "structure_from_learned_potential": {"lattice_angstrom": [[10.99, 0.0, 0.0], [0.0, 10.99, 0.0], [0.0, 0.0, 31.233]], "sites_fractional": [["Si", 0.9676, 0.969, 0.4457], ["Si", 0.2647, 0.2687, 0.4412], ["Si", 0.0414, 0.5251, 0.4425], ["Si", 0.2509, 0.7244, 0.4469], ["Si", 0.5323, 0.037, 0.4369], ["Si", 0.739, 0.2355, 0.444], ["Si", 0.4713, 0.4666, 0.4367], ["Si", 0.7496, 0.7785, 0.4445], ["Ge", 0.1274, 0.3771, 0.3957], ["Si", 0.3774, 0.1326, 0.397], ["Ge", 0.1259, 0.8677, 0.4037], ["Si", 0.3783, 0.6241, 0.3963], ["Ge", 0.6265, 0.3675, 0.3968], ["Si", 0.8802, 0.1248, 0.4], ["Ge", 0.6267, 0.8829, 0.394], ["Si", 0.8766, 0.6305, 0.4044], ["Si", 0.9997, 0.2494, 0.3536], ["Ge", 0.2489, 0.9986, 0.3553], ["Si", 0.9989, 0.7487, 0.3551], ["Ge", 0.2529, 0.5026, 0.3506], ["Si", 0.4998, 0.2494, 0.3509], ["Ge", 0.7574, 0.0066, 0.3512], ["Si", 0.5008, 0.751, 0.3525], ["Ge", 0.7546, 0.5045, 0.3552], ["Si", 0.1236, 0.1264, 0.3079], ["Si", 0.3764, 0.3736, 0.3079], ["Si", 0.1236, 0.6264, 0.3079], ["Si", 0.3764, 0.8736, 0.3079], ["Si", 0.6236, 0.1264, 0.3079], ["Si", 0.8764, 0.3736, 0.3079], ["Si", 0.6236, 0.6264, 0.3079], ["Si", 0.8764, 0.8736, 0.3079], ["Si", 0.9986, 0.0014, 0.2649], ["Si", 0.2514, 0.2486, 0.2649], ["Si", 0.9986, 0.5014, 0.2649], ["Si", 0.2514, 0.7486, 0.2649], ["Si", 0.4986, 0.0014, 0.2649], ["Si", 0.7514, 0.2486, 0.2649], ["Si", 0.4986, 0.5014, 0.2649], ["Si", 0.7514, 0.7486, 0.2649], ["Ge", 0.1236, 0.3736, 0.2209], ["Si", 0.3764, 0.1264, 0.2209], ["Ge", 0.1236, 0.8736, 0.2209], ["Si", 0.3764, 0.6264, 0.2209], ["Ge", 0.6236, 0.3736, 0.2209], ["Si", 0.8764, 0.1264, 0.2209], ["Ge", 0.6236, 0.8736, 0.2209], ["Si", 0.8764, 0.6264, 0.2209], ["Si", 0.9986, 0.2486, 0.1759], ["Ge", 0.2514, 0.0014, 0.1759], ["Si", 0.9986, 0.7486, 0.1759], ["Ge", 0.2514, 0.5014, 0.1759], ["Si", 0.4986, 0.2486, 0.1759], ["Ge", 0.7514, 0.0014, 0.1759], ["Si", 0.4986, 0.7486, 0.1759], ["Ge", 0.7514, 0.5014, 0.1759], ["Si", 0.1236, 0.1264, 0.132], ["Si", 0.3764, 0.3736, 0.132], ["Si", 0.1236, 0.6264, 0.132], ["Si", 0.3764, 0.8736, 0.132], ["Si", 0.6236, 0.1264, 0.132], ["Si", 0.8764, 0.3736, 0.132], ["Si", 0.6236, 0.6264, 0.132], ["Si", 0.8764, 0.8736, 0.132], ["Si", 0.9947, 0.0019, 0.0903], ["Si", 0.2579, 0.2476, 0.0908], ["Si", 0.998, 0.5047, 0.0889], ["Si", 0.2504, 0.7486, 0.0872], ["Si", 0.4962, 0.0085, 0.0884], ["Si", 0.7467, 0.2535, 0.0892], ["Si", 0.4964, 0.5038, 0.0875], ["Si", 0.7563, 0.7469, 0.0901], ["Ge", 0.1245, 0.3684, 0.0512], ["Si", 0.3913, 0.1502, 0.0426], ["Ge", 0.1178, 0.8764, 0.0461], ["Si", 0.3749, 0.6314, 0.0407], ["Ge", 0.6095, 0.3628, 0.0438], ["Si", 0.8731, 0.1288, 0.0472], ["Ge", 0.6232, 0.8728, 0.0506], ["Si", 0.8868, 0.6375, 0.0431], ["Si", 0.0288, 0.221, 0.0087], ["Ge", 0.2431, 0.0215, 0.009], ["Si", 0.971, 0.7959, 0.9969], ["Ge", 0.2382, 0.4915, 0.0026], ["Si", 0.4378, 0.277, 0.9771], ["Ge", 0.7458, 0.9968, 0.0036], ["Si", 0.5371, 0.7316, 0.0031], ["Ge", 0.7437, 0.5113, 0.0059], ["O", 0.7837, 0.2598, 0.906], ["O", 0.6575, 0.8068, 0.7232], ["O", 0.9501, 0.8896, 0.7093], ["O", 0.3669, 0.9977, 0.6437], ["O", 0.8109, 0.4754, 0.7383], ["O", 0.5555, 0.6769, 0.5611], ["Zr", 0.3761, 0.3505, 0.6543], ["O", 0.4992, 0.9296, 0.5644], ["O", 0.2519, 0.3241, 0.8328], ["O", 0.6356, 0.6286, 0.9897], ["Zr", 0.8429, 0.3041, 0.6969], ["O", 0.2322, 0.0943, 0.5725], ["O", 0.5323, 0.6239, 0.6894], ["O", 0.5334, 0.5149, 0.4804], ["O", 0.522, 0.8057, 0.638], ["O", 0.3809, 0.5204, 0.7983], ["O", 0.0114, 0.2741, 0.5558], ["O", 0.5329, 0.099, 0.8857], ["O", 0.6087, 0.719, 0.8402], ["Zr", 0.4824, 0.8075, 0.7], ["O", 0.6982, 0.4258, 0.563], ["O", 0.9884, 0.285, 0.7372], ["O", 0.2046, 0.2124, 0.4842], ["O", 0.0104, 0.655, 0.6926], ["Zr", 0.3919, 0.2274, 0.8745], ["O", 0.1239, 0.1209, 0.9892], ["O", 0.1465, 0.1823, 0.8891], ["Zr", 0.9929, 0.5773, 0.9243], ["O", 0.4895, 0.3748, 0.8725], ["Zr", 0.39, 0.0733, 0.7036], ["O", 0.8305, 0.1151, 0.6844], ["Zr", 0.9579, 0.5886, 0.7566], ["O", 0.1237, 0.5431, 0.9666], ["O", 0.653, 0.0398, 0.9576], ["Zr", 0.0934, 0.4501, 0.8396], ["O", 0.4187, 0.4174, 0.7141], ["O", 0.792, 0.9604, 0.7687], ["O", 0.5846, 0.5711, 0.899], ["O", 0.5055, 0.4593, 0.6209], ["O", 0.3171, 0.948, 0.9658], ["Zr", 0.8905, 0.4104, 0.5269], ["O", 0.582, 0.9505, 0.8023], ["O", 0.858, 0.8874, 0.9809], ["O", 0.4908, 0.216, 0.6341], ["O", 0.4023, 0.9327, 0.745], ["O", 0.0201, 0.0203, 0.4905], ["Zr", 0.9295, 0.5887, 0.6388], ["O", 0.3295, 0.7591, 0.4899], ["Zr", 0.7184, 0.0936, 0.8907], ["Zr", 0.053, 0.3396, 0.6159], ["Zr", 0.8228, 0.331, 0.8047], ["O", 0.7937, 0.298, 0.4872], ["O", 0.7371, 0.905, 0.8839], ["Zr", 0.6524, 0.5691, 0.5215], ["O", 0.7164, 0.4339, 0.8458], ["O", 0.5377, 0.8086, 0.9578], ["Zr", 0.6064, 0.4849, 0.726], ["O", 0.7303, 0.1714, 0.8304], ["Zr", 0.5475, 0.0043, 0.6185], ["O", 0.5678, 0.3229, 0.9574], ["Zr", 0.8533, 0.0925, 0.6169], ["Zr", 0.389, 0.3287, 0.7742], ["Zr", 0.1248, 0.8123, 0.6958], ["Zr", 0.168, 0.0204, 0.6255], ["O", 0.3263, 0.7708, 0.8151], ["O", 0.3398, 0.3872, 0.9758], ["O", 0.4703, 0.871, 0.8853], ["Zr", 0.9816, 0.2297, 0.9082], ["O", 0.9703, 0.2879, 0.9683], ["Zr", 0.6885, 0.792, 0.7868], ["O", 0.3663, 0.3725, 0.454], ["Zr", 0.6474, 0.3151, 0.6129], ["Zr", 0.412, 0.9229, 0.8267], ["Zr", 0.6431, 0.7422, 0.9032], ["O", 0.6537, 0.7489, 0.4856], ["Zr", 0.5785, 0.6316, 0.6248], ["O", 0.9026, 0.0561, 0.9109], ["O", 0.0985, 0.7637, 0.7638], ["O", 0.6749, 0.3762, 0.6761], ["O", 0.9773, 0.4978, 0.5865], ["O", 0.9968, 0.4131, 0.8953], ["O", 0.5698, 0.998, 0.6881], ["O", 0.6353, 0.1322, 0.4559], ["O", 0.003, 0.0349, 0.5868], ["O", 0.1439, 0.625, 0.4586], ["O", 0.9328, 0.4848, 0.8102], ["O", 0.4682, 0.194, 0.814], ["Zr", 0.969, 0.8979, 0.7811], ["O", 0.0955, 0.6049, 0.8721], ["O", 0.128, 0.8421, 0.6335], ["O", 0.6789, 0.1335, 0.5939], ["O", 0.2754, 0.2178, 0.6853], ["O", 0.7496, 0.2405, 0.7528], ["O", 0.7571, 0.6237, 0.6357], ["O", 0.99, 0.8922, 0.8451], ["O", 0.0153, 0.4433, 0.4846], ["O", 0.133, 0.5288, 0.777], ["O", 0.2951, 0.0532, 0.8438], ["O", 0.0569, 0.1748, 0.6521], ["Zr", 0.4708, 0.9839, 0.9361], ["O", 0.494, 0.1947, 0.736], ["Zr", 0.4882, 0.8227, 0.5147], ["O", 0.4818, 0.965, 0.4779], ["Zr", 0.1496, 0.1552, 0.8235], ["O", 0.799, 0.486, 0.9517], ["O", 0.2208, 0.3948, 0.625], ["O", 0.2434, 0.2017, 0.765], ["O", 0.6157, 0.6191, 0.7719], ["O", 0.5712, 0.3916, 0.7811], ["Zr", 0.1132, 0.1648, 0.7192], ["Zr", 0.6177, 0.1277, 0.7803], ["Zr", 0.2678, 0.6569, 0.7727], ["O", 0.7568, 0.938, 0.6336], ["O", 0.0603, 0.0576, 0.7752], ["O", 0.8259, 0.5739, 0.512], ["O", 0.9856, 0.2606, 0.8326], ["O", 0.299, 0.7275, 0.7131], ["O", 0.8559, 0.8757, 0.4595], ["O", 0.9654, 0.4314, 0.6668], ["Zr", 0.774, 0.942, 0.6984], ["O", 0.8383, 0.2807, 0.6247], ["O", 0.3911, 0.1756, 0.9414], ["Zr", 0.9156, 0.871, 0.9013], ["O", 0.8304, 0.7, 0.9061], ["Zr", 0.106, 0.1314, 0.5299], ["Zr", 0.556, 0.53, 0.83], ["Zr", 0.6681, 0.4048, 0.9121], ["O", 0.182, 0.9953, 0.6978], ["O", 0.0233, 0.7681, 0.9484], ["O", 0.863, 0.7271, 0.7835]]}, "structure_after_r2scan": {"lattice_angstrom": [[10.99, 0.0, 0.0], [0.0, 10.99, 0.0], [0.0, 0.0, 31.233]], "sites_fractional": [["Si", 0.9647, 0.9648, 0.4419], ["Si", 0.2626, 0.2638, 0.4393], ["Si", 0.0355, 0.5202, 0.4405], ["Si", 0.2454, 0.7187, 0.4435], ["Si", 0.5301, 0.0294, 0.4343], ["Si", 0.7352, 0.2284, 0.4408], ["Si", 0.4673, 0.4633, 0.4342], ["Si", 0.7484, 0.7729, 0.4422], ["Ge", 0.1236, 0.3725, 0.3949], ["Si", 0.3754, 0.1281, 0.3963], ["Ge", 0.1244, 0.865, 0.4023], ["Si", 0.3761, 0.621, 0.3948], ["Ge", 0.6239, 0.365, 0.3957], ["Si", 0.8783, 0.1215, 0.3984], ["Ge", 0.6247, 0.8772, 0.3924], ["Si", 0.8731, 0.6257, 0.4036], ["Si", 0.9973, 0.2466, 0.3523], ["Ge", 0.2474, 0.9969, 0.3541], ["Si", 0.9967, 0.7457, 0.3543], ["Ge", 0.2501, 0.4994, 0.3499], ["Si", 0.4973, 0.2465, 0.3503], ["Ge", 0.7552, 0.0041, 0.3501], ["Si", 0.498, 0.748, 0.3513], ["Ge", 0.7526, 0.5022, 0.3541], ["Si", 0.1236, 0.1264, 0.3079], ["Si", 0.3764, 0.3736, 0.3079], ["Si", 0.1236, 0.6264, 0.3079], ["Si", 0.3764, 0.8736, 0.3079], ["Si", 0.6236, 0.1264, 0.3079], ["Si", 0.8764, 0.3736, 0.3079], ["Si", 0.6236, 0.6264, 0.3079], ["Si", 0.8764, 0.8736, 0.3079], ["Si", 0.9986, 0.0014, 0.2649], ["Si", 0.2514, 0.2486, 0.2649], ["Si", 0.9986, 0.5014, 0.2649], ["Si", 0.2514, 0.7486, 0.2649], ["Si", 0.4986, 0.0014, 0.2649], ["Si", 0.7514, 0.2486, 0.2649], ["Si", 0.4986, 0.5014, 0.2649], ["Si", 0.7514, 0.7486, 0.2649], ["Ge", 0.1236, 0.3736, 0.2209], ["Si", 0.3764, 0.1264, 0.2209], ["Ge", 0.1236, 0.8736, 0.2209], ["Si", 0.3764, 0.6264, 0.2209], ["Ge", 0.6236, 0.3736, 0.2209], ["Si", 0.8764, 0.1264, 0.2209], ["Ge", 0.6236, 0.8736, 0.2209], ["Si", 0.8764, 0.6264, 0.2209], ["Si", 0.9986, 0.2486, 0.1759], ["Ge", 0.2514, 0.0014, 0.1759], ["Si", 0.9986, 0.7486, 0.1759], ["Ge", 0.2514, 0.5014, 0.1759], ["Si", 0.4986, 0.2486, 0.1759], ["Ge", 0.7514, 0.0014, 0.1759], ["Si", 0.4986, 0.7486, 0.1759], ["Ge", 0.7514, 0.5014, 0.1759], ["Si", 0.1236, 0.1264, 0.132], ["Si", 0.3764, 0.3736, 0.132], ["Si", 0.1236, 0.6264, 0.132], ["Si", 0.3764, 0.8736, 0.132], ["Si", 0.6236, 0.1264, 0.132], ["Si", 0.8764, 0.3736, 0.132], ["Si", 0.6236, 0.6264, 0.132], ["Si", 0.8764, 0.8736, 0.132], ["Si", 0.9961, 0.9994, 0.0896], ["Si", 0.2575, 0.2464, 0.0898], ["Si", 0.0031, 0.5017, 0.088], ["Si", 0.2486, 0.7498, 0.0865], ["Si", 0.4931, 0.0072, 0.0886], ["Si", 0.7447, 0.2541, 0.0876], ["Si", 0.5009, 0.4991, 0.0863], ["Si", 0.7559, 0.7471, 0.0913], ["Ge", 0.1282, 0.3669, 0.0468], ["Si", 0.3872, 0.1433, 0.0407], ["Ge", 0.1135, 0.8734, 0.0422], ["Si", 0.3779, 0.6298, 0.0418], ["Ge", 0.6138, 0.3633, 0.0372], ["Si", 0.8732, 0.1277, 0.0472], ["Ge", 0.6216, 0.8692, 0.0517], ["Si", 0.8871, 0.6386, 0.0445], ["Si", 0.021, 0.2224, 0.0055], ["Ge", 0.2316, 0.0258, 0.006], ["Si", 0.9611, 0.7886, 0.9953], ["Ge", 0.2622, 0.4836, 0.0008], ["Si", 0.4682, 0.2799, 0.9761], ["Ge", 0.7448, 0.9931, 0.0061], ["Si", 0.539, 0.7265, 0.0041], ["Ge", 0.751, 0.5186, 0.0048], ["O", 0.7987, 0.2732, 0.8924], ["O", 0.6334, 0.7935, 0.7215], ["O", 0.9267, 0.8779, 0.7082], ["O", 0.351, 0.9815, 0.6421], ["O", 0.7906, 0.4804, 0.7268], ["O", 0.5469, 0.6653, 0.5577], ["Zr", 0.3622, 0.3331, 0.6502], ["O", 0.4894, 0.9188, 0.5613], ["O", 0.2223, 0.3138, 0.8165], ["O", 0.6373, 0.6283, 0.9851], ["Zr", 0.8271, 0.2923, 0.6989], ["O", 0.2237, 0.069, 0.5686], ["O", 0.5122, 0.6077, 0.6866], ["O", 0.5282, 0.5124, 0.4781], ["O", 0.5062, 0.7911, 0.6342], ["O", 0.3586, 0.5154, 0.7912], ["O", 0.0069, 0.2637, 0.5535], ["O", 0.5152, 0.0876, 0.8875], ["O", 0.5644, 0.7181, 0.8379], ["Zr", 0.4597, 0.7916, 0.6957], ["O", 0.6903, 0.4106, 0.56], ["O", 0.986, 0.2717, 0.7312], ["O", 0.2029, 0.2059, 0.4823], ["O", 0.9865, 0.6421, 0.6911], ["Zr", 0.372, 0.2146, 0.8754], ["O", 0.114, 0.1238, 0.9827], ["O", 0.1687, 0.1931, 0.8856], ["Zr", 0.0228, 0.5632, 0.9222], ["O", 0.431, 0.376, 0.8623], ["Zr", 0.3757, 0.0593, 0.7029], ["O", 0.8091, 0.1053, 0.6846], ["Zr", 0.9291, 0.5765, 0.7537], ["O", 0.159, 0.5323, 0.9591], ["O", 0.6437, 0.0478, 0.9635], ["Zr", 0.0787, 0.4343, 0.8321], ["O", 0.4041, 0.3926, 0.7108], ["O", 0.7658, 0.9523, 0.7668], ["O", 0.5667, 0.5595, 0.8978], ["O", 0.4924, 0.4423, 0.6175], ["O", 0.2962, 0.9541, 0.9604], ["Zr", 0.887, 0.3997, 0.5244], ["O", 0.5553, 0.9355, 0.7989], ["O", 0.8527, 0.8859, 0.9786], ["O", 0.4767, 0.1993, 0.629], ["O", 0.3806, 0.9104, 0.7384], ["O", 0.0182, 0.014, 0.4869], ["Zr", 0.9079, 0.5707, 0.6377], ["O", 0.3238, 0.7535, 0.4865], ["Zr", 0.7016, 0.1078, 0.8998], ["Zr", 0.0383, 0.3255, 0.6146], ["Zr", 0.8062, 0.2998, 0.8194], ["O", 0.7911, 0.2898, 0.4841], ["O", 0.7032, 0.9175, 0.892], ["Zr", 0.6491, 0.5575, 0.5196], ["O", 0.6903, 0.4299, 0.8449], ["O", 0.5253, 0.8084, 0.9604], ["Zr", 0.5883, 0.4725, 0.7236], ["O", 0.7039, 0.1437, 0.8349], ["Zr", 0.5288, 0.9955, 0.6157], ["O", 0.5898, 0.3025, 0.9423], ["Zr", 0.8428, 0.0779, 0.6161], ["Zr", 0.3771, 0.3125, 0.7724], ["Zr", 0.1007, 0.7977, 0.6934], ["Zr", 0.153, 0.0001, 0.6218], ["O", 0.3053, 0.7619, 0.8139], ["O", 0.3795, 0.3996, 0.9739], ["O", 0.4478, 0.8616, 0.8903], ["Zr", 0.9948, 0.2167, 0.9066], ["O", 0.9583, 0.286, 0.9646], ["Zr", 0.6627, 0.7766, 0.7848], ["O", 0.3624, 0.3695, 0.4515], ["Zr", 0.6383, 0.3005, 0.6108], ["Zr", 0.3993, 0.9019, 0.831], ["Zr", 0.6092, 0.7402, 0.9012], ["O", 0.654, 0.7407, 0.4831], ["Zr", 0.5591, 0.6173, 0.6211], ["O", 0.8899, 0.0588, 0.91], ["O", 0.0772, 0.761, 0.7619], ["O", 0.6551, 0.351, 0.6757], ["O", 0.964, 0.4847, 0.5854], ["O", 0.0014, 0.4014, 0.8919], ["O", 0.5535, 0.9832, 0.684], ["O", 0.6322, 0.1252, 0.4531], ["O", 0.9894, 0.0229, 0.583], ["O", 0.1382, 0.6202, 0.4555], ["O", 0.9105, 0.454, 0.8049], ["O", 0.4537, 0.1795, 0.814], ["Zr", 0.9449, 0.8889, 0.7793], ["O", 0.0973, 0.5907, 0.8653], ["O", 0.1067, 0.8246, 0.6307], ["O", 0.6685, 0.1192, 0.5926], ["O", 0.2594, 0.1977, 0.6788], ["O", 0.7469, 0.2384, 0.7608], ["O", 0.7355, 0.603, 0.6308], ["O", 0.9512, 0.8847, 0.8437], ["O", 0.0124, 0.4355, 0.4823], ["O", 0.1058, 0.5252, 0.7728], ["O", 0.2791, 0.0355, 0.8411], ["O", 0.0405, 0.1544, 0.6476], ["Zr", 0.4606, 0.9836, 0.9401], ["O", 0.4889, 0.1734, 0.7352], ["Zr", 0.4835, 0.8116, 0.5116], ["O", 0.4808, 0.9535, 0.4748], ["Zr", 0.1467, 0.1394, 0.8163], ["O", 0.8203, 0.5002, 0.9504], ["O", 0.2065, 0.3789, 0.6213], ["O", 0.2458, 0.1626, 0.7574], ["O", 0.5994, 0.6045, 0.7713], ["O", 0.5491, 0.3821, 0.7793], ["Zr", 0.1015, 0.1454, 0.714], ["Zr", 0.6054, 0.1112, 0.7813], ["Zr", 0.2426, 0.6516, 0.7706], ["O", 0.7505, 0.9233, 0.6325], ["O", 0.0445, 0.0442, 0.7721], ["O", 0.8214, 0.5616, 0.5086], ["O", 0.9831, 0.2343, 0.8339], ["O", 0.273, 0.7099, 0.7093], ["O", 0.8536, 0.8719, 0.4562], ["O", 0.95, 0.415, 0.6649], ["Zr", 0.7501, 0.9314, 0.6968], ["O", 0.8264, 0.2668, 0.6233], ["O", 0.3954, 0.1809, 0.9441], ["Zr", 0.8804, 0.8646, 0.901], ["O", 0.7894, 0.7049, 0.8966], ["Zr", 0.1019, 0.1217, 0.527], ["Zr", 0.5237, 0.5182, 0.8289], ["Zr", 0.6913, 0.4258, 0.9115], ["O", 0.1611, 0.9766, 0.6929], ["O", 0.9985, 0.7473, 0.9457], ["O", 0.8393, 0.7165, 0.7811]]}, "definitions": "The barrier for holes is the channel's valence edge less the insulator's, and that for electrons is the insulator's conduction edge less the channel's. By our own rule, the glass's valence edge passes over one filled level for every 20 anions, which in oxides usually puts it 0.2 to 0.7 eV under the highest, and with nitrogen can put it further. Its conduction edge passes over up to as many empty levels that are spread over fewer than ten atoms.", "notes_on_the_results": {"why_null": "On silicon, melts by this potential put the conduction edges of Al₂O₃, AlN and ZrO₂ 0.9 to 1.7 eV below those from internal photoemission. Si₃Ge wasn't compared, but its faces are mostly silicon, so its barriers are left null too where the cations are mostly Al or mostly Zr."}, "run_times": ["r²SCAN and HSE06 on the channel's crystal in our DFT code (8 atoms): 120 s on 16 vCPUs (Intel Xeon).", "melt, quench and vibrations of the glass with PET-MAD, 6 runs (99 atoms): 888 to 1,535 s each on 4 vCPUs (AMD EPYC, Intel Xeon).", "r²SCAN relaxation of the glass in our DFT code, 6 runs (99 atoms): 70 to 394 s each on 16 vCPUs (AMD EPYC, Intel Xeon).", "levels of the glass in our DFT code, once with HSE06 and twice with dielectric-dependent PBE0, 6 runs (99 atoms): 195 to 486 s each on 16 vCPUs (AMD EPYC, Intel Xeon).", "melt and quench of the insulator on the channel with PET-MAD, 10 runs (218 atoms): 544 to 1,538 s each on 16 vCPUs (AMD EPYC, Intel Xeon).", "r²SCAN relaxation of the stack in our DFT code, 10 runs (218 atoms): 156 to 1,355 s each on 16 vCPUs (AMD EPYC, Intel Xeon)."]}